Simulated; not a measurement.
{"formula": "BiInF6", "space_group": "R-3", "property": "spin–orbit splittings at the band edges", "method": {"name": "r²SCAN with spin–orbit coupling", "program": "dft", "known_error": "In our tests on 11 semiconductors with no atom heavier than tellurium, r²SCAN's split-off energies were typically 5% under the measured ones (in Carrier and Wei, arXiv:cond-mat/0403409), while its gaps are usually too narrow, and its spin splittings have had only one test against measurement (Sakano et al., arXiv:1205.3005)."}, "notes": ["The bands, and so the gap, were made self-consistent with spin–orbit coupling, with no atom moved.", "The crystal has an inversion, which with time reversal keeps every level twofold, so no band's spins are split.", "Coordinates of k are in the reciprocal axes of the conventional cell.", "The remaining notes are on the crystal's structure and ground state.", "Without spin–orbit coupling, the gap in r²SCAN of a compound of Pb, Bi or Po can be far wider than the real one, as it is in PbTe and Bi₂Te₃.", "With spin–orbit coupling a gap in r²SCAN is usually too narrow, so it needn't be nearer the real one than the gap without."], "structure": {"cell": {"a": 5.523, "c": 15.387}, "sites": [["Bi", "3a", 0, 0, 0], ["In", "3b", 0, 0, 0.5], ["F", "18f", 0.0174, 0.3759, 0.2464]], "relaxed_in": "r²SCAN", "starting_structure": "a calculated one from the Alexandria database"}, "values": {"r²SCAN_gap_without_the_coupling_eV": 4.81, "r²SCAN_gap_with_the_coupling_eV": 4.36, "valence_top_at": "zone-boundary point k = (0, 0.5, 1)", "conduction_bottom_at": "zone-boundary point k = (0.5, 0, 0.5)", "valence_spin_splitting_meV": 0, "valence_spin_splitting_coefficient_α_eV_Å": 0, "conduction_spin_splitting_meV": 0, "conduction_spin_splitting_coefficient_α_eV_Å": 0}, "ground_state": {"method": "r²SCAN", "program": "dft", "energy_above_hull_meV_per_atom": 52, "magnetic_order": "none"}, "notes_on_the_results": {"notes": ["Without the coupling, neither edge is a threefold level that lies clear of the other bands, so no split-off energy is given."]}, "run_times": {"this_property": ["r²SCAN+SOC single point with band energies (8 atoms, 4×4×4 k-mesh, with a search for the band edges over many further k-points): 8 s on 16 vCPUs (AMD EPYC)."]}}